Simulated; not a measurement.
{"formula": "Zn3In2S6", "space_group": "P3m1", "property": "relaxed structure and ground state", "method": {"name": "PBE0", "program": "dft", "in_general": "The crystal is relaxed with density functional theory in a plane-wave PAW code, using PBE0, a hybrid functional with a quarter of exact exchange, with spin. DFT starts from a learned potential's guess (PET-MAD or PET-OMat) where that lies near the starting structure, and from the starting structure too where the guess goes far. A few collinear magnetic orders are tried wherever a moment survives, and the relaxation keeps the starting symmetry unless such an order lowers it. All this is at 0 K, for perfectly ordered crystals, without zero-point energy, spin–orbit coupling, a Hubbard U or long-range dispersion forces. Here r²SCAN relaxes each crystal first and searches its magnetic orders. PBE0 then relaxes it again on a coarser k-mesh, and its energy is corrected to the usual mesh by the change that r²SCAN shows between the two. In HSE06, where we tested it, that leaves an error of about 2 meV per atom in an insulator, and up to 20 in a metal. Where both functionals give a crystal no moments and a gap of over 0.15 eV, and r²SCAN shows that the coarser mesh displaces its structure, that is corrected in the same way."}, "structure": {"cell": {"a": 3.893, "c": 18.203}, "sites": [["Zn", "1a", 0, 0, 0], ["Zn", "1a", 0, 0, 0.4207], ["Zn", "1b", "1/3", "2/3", 0.5888], ["In", "1b", "1/3", "2/3", 0.1847], ["In", "1c", "2/3", "1/3", 0.796], ["S", "1a", 0, 0, 0.2369], ["S", "1a", 0, 0, 0.5564], ["S", "1a", 0, 0, 0.8761], ["S", "1b", "1/3", "2/3", 0.047], ["S", "1b", "1/3", "2/3", 0.3836], ["S", "1b", "1/3", "2/3", 0.7254]], "relaxed_in": "PBE0", "starting_structure": "a calculated one from the Materials Project", "before_relaxation": {"space_group": "P3m1", "cell": {"a": 3.906, "c": 18.784}, "sites": [["Zn", "1a", 0, 0, 0], ["Zn", "1a", 0, 0, 0.4266], ["Zn", "1b", "1/3", "2/3", 0.5981], ["In", "1b", "1/3", "2/3", 0.1764], ["In", "1c", "2/3", "1/3", 0.8028], ["S", "1a", 0, 0, 0.2313], ["S", "1a", 0, 0, 0.5636], ["S", "1a", 0, 0, 0.8804], ["S", "1b", "1/3", "2/3", 0.0429], ["S", "1b", "1/3", "2/3", 0.3894], ["S", "1b", "1/3", "2/3", 0.7323]]}}, "values": {"volume_Å3_per_atom": 21.72, "density_g_per_cm3": 4.3, "formation_energy_eV_per_atom": -0.779, "band_gap_eV": 1.39, "least_direct_gap_eV": 1.39, "magnetic_order": "none"}, "notes_on_the_results": {"notes": ["Relaxed Zn₃In₂S₆: space group P3m1, 11 atoms in the primitive cell, 21.72 Å³ per atom, 4.30 g/cm³", "Neighbours: Zn1, Zn2 and Zn3 have 4 S at 2.26 to 2.49 Å [ZnS₄ tetrahedron, angles 105 to 114°]. In1 has 4 S (3 at 2.44 and 1 at 2.51 Å) [InS₄ tetrahedron, angles 106 to 113°]. In2 has 6 S (3 at 2.59 and 3 at 2.68 Å) [InS₆ octahedron, angles 85 to 97°]. S1 has 3 In at 2.44 Å. S2 has 4 Zn (3 at 2.32 and 1 at 2.47 Å). S3 and S6 have 1 Zn at 2.26 to 2.49 Å and 3 In at 2.59 to 2.68 Å. S4 has 3 Zn at 2.40 Å and 1 In at 2.51 Å. S5 has 3 Zn at 2.35 Å. The shortest Zn–Zn distance is 3.80 Å and In–In 3.89 Å.", "The strongest bonds, judged by their lengths, form layers, and the shortest contact between those is Zn–S at 3.35 Å.", "DFT ends in this structure both from the starting structure and from a learned potential's guess.", "Formation energy: −0.779 eV per atom, from hcp Zn (space group P6_3/mmc), tetragonal In (space group I4/mmm) and orthorhombic S₈ (space group Fddd).", "Magnetism: no moments.", "r²SCAN had relaxed the crystal to 21.59 Å³ per atom.", "Band gap (PBE0): 1.39 eV, direct, at Γ. On this structure r²SCAN's gap is 0.32 eV, and direct."]}, "run_times": {"this_calculation": ["r²SCAN single point, 8 runs (11 atoms): from 7 s (36 k-points) to 21 s (200 k-points) on 4 vCPUs (Intel Xeon), summing to 2.0 min.", "r²SCAN relaxation, 2 runs (11 atoms): 9 s (144 k-points, 7 steps) and 20 s (200 k-points, 2 steps) on 16 vCPUs.", "r²SCAN relaxation (11 atoms, 98 k-points, 7 steps): 28 s on 4 vCPUs (Intel Xeon).", "PBE0 relaxation (11 atoms, 36 k-points, 7 steps): 44 s on 16 vCPUs (AMD EPYC).", "r²SCAN single point with band energies (11 atoms, 144 k-points, bands at 79 k-points): 7 s on 16 vCPUs (AMD EPYC).", "r²SCAN single point with band energies (11 atoms, 144 k-points, bands at 12 k-points): 11 s on 4 vCPUs (Intel Xeon).", "PBE0 single point (11 atoms, 98 k-points): 34 s on 16 vCPUs (AMD EPYC).", "Together these used 41 vCPU-minutes."]}}